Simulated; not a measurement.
{"formula": "Zr3Co2AuAl3", "space_group": "P-62m", "property": "magnetic ground state among collinear orders", "method": {"name": "r²SCAN", "program": "dft", "known_error": "On metals of V to Ni other than oxides and halides in our tests, it told rightly whether a magnet has a net moment or is an antiferromagnet in 82 of 96, made strong magnets' net moments 14% too large on average, and gave moments to 13 of 22 that have no magnetic order. Its competing phases and elements may have used any of our builds. Put on one zero, their energies agreed within 0.13 meV per atom in nine of ten, but about one magnetic run in fifty ended in another state."}, "notes": ["The moments are spins alone, and a site's is that within a sphere whose radius is about 0.4 of its atom's shortest bond.", "The values with spin–orbit coupling rest on a further run, with no atom moved and the spins started along c. All the others leave it out.", "r²SCAN puts the magnetic metals Cr, Fe and Co too low in energy beside many of their compounds, so one that has been made can seem unstable, most of all where that element is among its competing phases.", "Plain r²SCAN's moments in the antiferromagnetic metals that we tested were about right where the measured ones are large, but 1 to 2 μB too high where those are about 2 μB or less. Plain r²SCAN also gives moments, small or large, to many metals that have no magnetic order."], "caution": "Some of these results are doubtful; see the notes after them.", "structure": {"cell": {"a": 7.174, "c": 3.401}, "sites": [["Zr", "3f", 0.4048, 0, 0], ["Co", "2d", "1/3", "2/3", 0.5], ["Au", "1a", 0, 0, 0], ["Al", "3g", 0.7259, 0, 0.5]], "relaxed_in": "r²SCAN", "starting_structure": "a calculated one from the Open Quantum Materials Database"}, "values": {"magnetic_order": "antiferromagnetic", "kind_of_order_is_decided_in_this_method": true, "net_moment_μB_per_formula_unit": 0.0, "site_moments_μB": {"Co": [1.27, -1.27]}, "with_spin_orbit": {"sizes_of_spin_moments_μB": {"Co": 1.26}}, "without_it_on_the_same_k_points": {"sizes_of_spin_moments_μB": {"Co": 1.27}}, "list_of_orders": [{"order": "the ground state's order (spins opposed in none of the Co–Co pairs at 3.42 Å and all at 4.12 Å)", "energy_meV_per_magnetic_atom": -74}, {"order": "spins opposed in none of the Co–Co pairs at 3.42 Å and 2/3 at 4.12 Å", "energy_meV_per_magnetic_atom": -46}, {"order": "spins opposed in none of the Co–Co pairs at 3.42 Å and 1/3 at 4.12 Å (1.0 μB on Co)", "energy_meV_per_magnetic_atom": -23}, {"order": "spins opposed in half of the Co–Co pairs at 3.42 Å and all at 4.12 Å", "energy_meV_per_magnetic_atom": -16.6}, {"order": "parallel spins (0.8 μB on Co)", "energy_meV_per_magnetic_atom": 0}, {"order": "spins opposed in all of the Co–Co pairs at 3.42 Å and 1/3 at 4.12 Å (0.8 μB on Co)", "energy_meV_per_magnetic_atom": 43}]}, "ground_state": {"method": "r²SCAN", "program": "dft", "energy_above_hull_meV_per_atom": 25}, "notes_on_the_results": {"notes": ["By their coarse meshes of k-points, the list's energies can be several meV off.", "Spins are parallel out to 3.40 Å, and opposed in all of the Co–Co pairs at 4.14 Å and in all at 5.36 Å. The spins form alternating (100) layers, 2.1 to 4.1 Å apart.", "This is the lowest state found from 11 collinear starts. The list's distances and energies, per Co, are from rougher runs with fewer k-points, on the structure relaxed from parallel spins. With the two compared states relaxed and with the full k-points, this state lies 84 meV per Co below parallel spins. The list leaves out further states, from +22 up."]}}